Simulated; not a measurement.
{"formula": "LiRhPtGa", "space_group": "F-43m", "property": "plasma frequency and Fermi velocity", "method": {"name": "r²SCAN", "program": "The DFT code and BoltzTraP2 26.3.1", "known_error": "In our tests on 28 metals, its plasma frequencies missed the measured ones by 13% in the median and were mostly too high, most of all in the magnets Fe and FeSn, at 1.7 and 2.6 times the measured."}, "notes": ["BoltzTraP2 interpolated the bands from 145 irreducible k-points. The sums over the Fermi surface are at 300 K, without spin–orbit coupling. The plasma frequency is Drude's, unscreened. All electrons are taken to have one mean free path λ, which isn't calculated. Correlations that make electrons heavier are left out."], "values": {"plasma_frequency_eV": 6.46, "rms_fermi_velocity_1e5_m_per_s": 8.83, "resistivity_times_mean_free_path_1e-16_ohm_m2": 10.8}, "structure": {"cell": {"a": 5.929}, "sites": [["Li", "4a", 0, 0, 0], ["Rh", "4c", 0.25, 0.25, 0.25], ["Pt", "4d", 0.75, 0.75, 0.75], ["Ga", "4b", 0.5, 0.5, 0.5]], "relaxed_in": "r²SCAN", "starting_structure": "a calculated one from the Alexandria database"}, "ground_state": {"method": "r²SCAN", "program": "dft", "energy_above_hull_meV_per_atom": 0, "magnetic_order": "none"}, "notes_on_the_results": {"notes": ["On their own k-mesh, these sums have 0.27 states per eV and atom at the Fermi level."]}, "run_times": {"this_property": ["r²SCAN single point with band energies, 3 runs (4 atoms, 1,024 k-points): from 10 s (bands at 56 k-points) to 17 s (bands at 320 k-points) on 4 vCPUs (Intel Xeon), summing to 40 s.", "BoltzTraP2, band interpolation and Boltzmann transport, 2 runs (4 atoms, 4 bands): 5 s (145 irreducible k-points) and 7 s (56 irreducible k-points) on 4 vCPUs (AMD EPYC).", "Together these used 3.5 vCPU-minutes."]}}